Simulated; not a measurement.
{"formula": "C4H6N2O7SSr", "space_group": "P-1", "property": "one free layer's structure and bands, and the energy to peel it off the crystal", "method": {"name": "r²SCAN+rVV10, with HSE06 for the gap that is marked so", "program": "dft", "known_error": "In our tests its exfoliation energies lay within the wide scatter of measurements for three crystals and 35% under the one measurement for a fourth, the gaps of 11 monolayers were on average a fifth narrower than tunnelling spectra give on a substrate (which itself narrows them), and the ionisation energies of three dichalcogenides were within 0.15 eV of the usual values on a substrate, so that with the narrow gaps their affinities came out 0.4 to 0.6 eV too large, while wide-gap BN's ionisation energy was 1.5 eV too small. Those tests were all without HSE06."}, "notes": ["The layers touch through hydrogen atoms and may be held by hydrogen bonds, which hold none of the crystals in our tests.", "Here k is in the reciprocal vectors of the layer's cell.", "The layer's values leave out spin–orbit coupling.", "The shortest contact between the crystal's layers is O–H.", "The layer was relaxed with about 14 Å of vacuum between its images, keeping its symmetry, and wasn't tested for distortions or unstable vibrations. Its cell is converged to about 0.3% by its stress, with any steps made between relaxations in fixed cells.", "The space group and the ground state are the bulk crystal's, as are the sizes of the errors in the later notes, though their warnings about the method hold for the layer too.", "The remaining notes are on the crystal's structure and ground state.", "The gap in r²SCAN+rVV10 is typically 20 to 30% too narrow, by our tests."], "caution": "Some of these results are doubtful; see the notes after them.", "structure": {"free_layer": {"layer_group_in_its_standard_setting": "p-1", "cell": {"a": 7.021, "b": 8.859, "gamma": 93.49}, "columns": ["element", "x", "y", "height_Å"], "atoms": [["Sr", 0.7434, 0.8843, -0.635], ["Sr", 0.2566, 0.1157, 0.635], ["C", 0.6899, 0.5059, -1.537], ["C", 0.2231, 0.6314, -0.686], ["C", 0.2345, 0.7908, -0.193], ["C", 0.7344, 0.4979, -0.059], ["C", 0.2656, 0.5021, 0.059], ["C", 0.7655, 0.2092, 0.193], ["C", 0.7769, 0.3686, 0.686], ["C", 0.3101, 0.4941, 1.537], ["O", 0.9496, 0.8359, -2.925], ["O", 0.6404, 0.0793, -2.603], ["O", 0.6849, 0.3845, -2.169], ["O", 0.2425, 0.0863, -2.046], ["O", 0.6662, 0.6367, -1.982], ["O", 0.3974, 0.8561, -0.113], ["O", 0.9172, 0.1484, -0.084], ["O", 0.0828, 0.8516, 0.084], ["O", 0.6026, 0.1439, 0.113], ["O", 0.3338, 0.3633, 1.982], ["O", 0.7575, 0.9137, 2.046], ["O", 0.3151, 0.6155, 2.169], ["O", 0.3596, 0.9207, 2.603], ["O", 0.0504, 0.1641, 2.925], ["N", 0.1758, 0.602, -1.945], ["N", 0.2513, 0.3774, -0.679], ["N", 0.7487, 0.6226, 0.679], ["N", 0.8242, 0.398, 1.945], ["H", 0.6978, 0.0721, -3.473], ["H", 0.8395, 0.7689, -3.151], ["H", 0.0437, 0.7617, -2.726], ["H", 0.151, 0.019, -2.506], ["H", 0.3675, 0.07, -2.423], ["H", 0.6587, 0.1873, -2.364], ["H", 0.3413, 0.8127, 2.364], ["H", 0.6325, 0.93, 2.423], ["H", 0.849, 0.981, 2.506], ["H", 0.9563, 0.2383, 2.726], ["H", 0.1605, 0.2311, 3.151], ["H", 0.3022, 0.9279, 3.473], ["S", 0.1886, 0.4201, -2.179], ["S", 0.8114, 0.5799, 2.179]], "relaxed_in": "r²SCAN+rVV10"}, "bulk_crystal": {"cell": {"a": 7.001, "b": 8.927, "c": 9.056, "alpha": 118.28, "beta": 109.64, "gamma": 93.28}, "sites": [["Sr", "2i", 0.1969, 0.3385, 0.4006], ["C", "2i", 0.0839, 0.8989, 0.2877], ["C", "2i", 0.2287, 0.9931, 0.488], ["C", "2i", 0.2806, 0.7271, 0.5289], ["C", "2i", 0.3258, 0.9194, 0.5929], ["O", "2i", 0.0214, 0.9947, 0.2243], ["O", "2i", 0.0328, 0.605, 0.8583], ["O", "2i", 0.0418, 0.7339, 0.1978], ["O", "2i", 0.1107, 0.66, 0.518], ["O", "2i", 0.2963, 0.1719, 0.1151], ["O", "2i", 0.3777, 0.5443, 0.7644], ["O", "2i", 0.4133, 0.6455, 0.4909], ["N", "2i", 0.2912, 0.1676, 0.5837], ["N", "2i", 0.4609, 0.0392, 0.7632], ["H", "2i", -0.0017, 0.4795, 0.8142], ["H", "2i", 0.0307, 0.6606, 0.9812], ["H", "2i", 0.1805, 0.1144, 0.9906], ["H", "2i", 0.275, 0.5871, 0.8141], ["H", "2i", 0.3574, 0.0786, 0.1213], ["H", "2i", 0.4929, 0.647, 0.8182], ["S", "2i", 0.4596, 0.234, 0.789]], "relaxed_in": "r²SCAN+rVV10", "starting_structure": "a calculated one from the Materials Cloud three-dimensional crystals database, as copied in the data set Massive Atomic Diversity"}}, "values": {"exfoliation_energy_meV_per_Å2": 36.4, "exfoliation_energy_meV_per_atom": 54, "layer_band_gap_eV": 3.38, "layer_gap_is_direct": null, "layer_least_direct_gap_eV": 3.39, "layer_least_direct_gap_at": "Γ", "layer_band_gap_hse06_eV": 4.43, "layer_ionisation_energy_eV": 6.35, "layer_electron_affinity_eV": 2.97, "layer_magnetic_order": "none", "layer_thickness_between_outermost_nuclei_Å": 6.95, "layer_strain_when_freed_percent": {"least": -0.8, "greatest": 0.3}, "layer_spacing_in_the_crystal_Å": 7.26, "shortest_contact_between_layers_Å": 1.71}, "ground_state": {"method": "r²SCAN+rVV10", "program": "dft", "energy_above_hull_meV_per_atom": 139, "magnetic_order": "none"}, "notes_on_the_results": {"notes": ["The layer changes its shape when it's freed, with atoms moving by up to 1.2 Å.", "In the search for a better stacking of the layers, at least one stacking formed or broke a bond as its atoms relaxed, and is counted as it was before that.", "The layer's gap comes out indirect, with its valence top at Γ and its conduction bottom at k = (0.5, 0), but by under 0.1 eV, too little for the method to settle.", "In HSE06, by the DFT code, at the same positions and without spin–orbit coupling, the layer's gap is 4.43 eV, direct or nearly so. The crystal's gap in HSE06 is 4.42 eV."]}, "run_times": {"this_property": ["r²SCAN+rVV10 single point, 20 runs (42 atoms): from 8 s (48 k-points) to 15 s (12 k-points, cell with vacuum) on 16 vCPUs (AMD EPYC), summing to 4.2 min.", "r²SCAN+rVV10 relaxation in a fixed cell, 10 runs (42 atoms): from 21 s (48 k-points, 10 steps) to 47 s (48 k-points, 15 steps) on 16 vCPUs (AMD EPYC), summing to 5.6 min.", "r²SCAN+rVV10 single point with band energies, 2 runs (42 atoms, 12 k-points, cell with vacuum): 29 s (bands at 29 k-points) and 38 s (bands at 55 k-points) on 16 vCPUs (AMD EPYC).", "HSE06 single point with band energies (42 atoms, 4 k-points, bands at 2 k-points, cell with vacuum): 31 s on 32 vCPUs (AMD EPYC).", "HSE06 single point with band energies (42 atoms, 12 k-points, bands at 2 k-points): 20 s on 16 vCPUs (AMD EPYC).", "Together these used 3.3 vCPU-hours."]}}